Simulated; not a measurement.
{"formula": "Cs3KZn2H8", "space_group": "P-3m1", "property": "band gap", "method": {"name": "HSE06, without phonons or spin–orbit coupling, but for the values that name the coupling", "program": "dft", "known_error": "In our tests on crystals other than halides to which it gave 4 to 6 eV, HSE06 missed 14 measured band gaps by 0.4 eV on average, nearly always too narrow, and 28 edges of absorption by as much, either way."}, "values": {"band_gap_eV": 4.74, "gap_type": "indirect", "valence_top_at": "Γ", "conduction_bottom_at": "K", "least_direct_gap_eV": 4.91, "least_direct_gap_at": "Γ", "band_gap_with_spin_orbit_eV": 4.74}, "structure": {"cell": {"a": 6.314, "c": 8.366}, "sites": [["Cs", "1a", 0, 0, 0], ["Cs", "2d", "1/3", "2/3", 0.3089], ["K", "1b", 0, 0, 0.5], ["Zn", "2d", "1/3", "2/3", 0.7586], ["H", "2d", "1/3", "2/3", 0.9519], ["H", "6i", 0.192, 0.808, 0.6863]], "relaxed_in": "r²SCAN", "starting_structure": "a calculated one from the Alexandria database"}, "ground_state": {"method": "r²SCAN", "program": "dft", "energy_above_hull_meV_per_atom": 21, "band_gap_eV": 4.14, "magnetic_order": "none"}, "notes_on_the_results": {"notes": ["Spin–orbit coupling doesn't change the gap in r²SCAN on this structure, and so is taken not to change HSE06's."]}, "run_times": {"this_property": ["HSE06 single point with band energies (14 atoms, 18 k-points, bands at 2 k-points): 10 s on 16 vCPUs (Intel Xeon).", "r²SCAN+SOC single point with band energies (14 atoms, 36 k-points, with a search for the band edges over many further k-points): 9 s on 16 vCPUs (Intel Xeon).", "Together these used 5.1 vCPU-minutes.", "Of these, the runs added for a study of the band edges with spin–orbit coupling (methods run: r²SCAN+SOC) used 2.4 vCPU-minutes.", "A calculation may also rest on runs that weren't added for it."]}}